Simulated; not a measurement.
{"formula": "Sr3ZnRu2O9", "space_group": "P-3m1", "property": "altermagnetism and spin splitting", "method": {"name": "r²SCAN", "program": "dft", "known_error": "Its classing of a given order agreed with a second analysis for all 137 antiferromagnets in our tests, so it is as sure as the calculated order and structure."}, "notes": ["The remaining notes are on the crystal's structure and ground state.", "r²SCAN can choose the wrong magnetic order, or give one to a crystal that really has none."], "caution": "The crystal's structure or ground state is in some doubt; see the notes after the results.", "values": {"is_altermagnet": false, "largest_spin_moment_within_a_sphere_μB": 1.41}, "structure": {"cell": {"a": 5.571, "c": 6.833}, "sites": [["Sr", "1a", 0, 0, 0], ["Sr", "2d", "1/3", "2/3", 0.3388], ["Zn", "1b", 0, 0, 0.5], ["Ru", "2d", "1/3", "2/3", 0.8302], ["O", "3e", 0.5, 0, 0], ["O", "6i", 0.1714, 0.8286, 0.6737]], "relaxed_in": "r²SCAN", "starting_structure": "a calculated one from the Alexandria database"}, "ground_state": {"method": "r²SCAN", "program": "dft", "energy_above_hull_meV_per_atom": 8, "magnetic_order": "antiferromagnetic"}, "notes_on_the_results": {"notes": ["In the calculated order, spins are opposed in all of the Ru–Ru pairs at 3.97 Å and in all at 5.54 Å. The real crystal's pattern can be another.", "It isn't an altermagnet, since an inversion takes one spin's atoms to the other's, which makes the two spins' bands the same at every k-point. None of the orders that were searched is one.", "The remaining notes are on the crystal's structure and ground state.", "The crystal lies 8 meV per atom above another structure of this formula, one built by analogy with a form of Sr₃CaRu₂O₉, in space group P2_1/c.", "Without a U, the gap in r²SCAN of a compound with moments on an open d shell can be several times too narrow.", "The ground state leaves out spin–orbit coupling, which is strong on Ru, and can change or remove the moments, and with them the order and any gap."]}}